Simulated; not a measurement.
{"series": "On LaCl₃(10-10), one La atom takes one acnac after another", "what_changes": "their number", "about": "These values are gathered from the members' own records, and the series may have further members that aren't given here. A pair of members is compared in the methods that have both. The methods disagree on it if two put it in opposite orders, each by more than any stated margin, and it's otherwise too close to tell if one is within that margin. Signs are counted likewise. A percentage is null where the mean size is within the margin. Agreement between methods doesn't show that they're right.", "quantities": [{"quantity": "the energy to take up the last ligand from its acid, in eV", "methods_and_checks": ["A model of a step in thermal atomic layer etching. Materials and reagents are varied systematically, so this pair needn't be a known or workable etch. Each value is the energy of its equation's right side less the left, so a large positive one is a very unfavourable step. What isn't in square brackets is a gas. Each gas is the one written molecule, though some would condense or form dimers, as those of Al and Ga do strongly. Plane-wave PAW DFT, with no zero-point terms. Learned potentials proposed the structures, r²SCAN+rVV10 converged them, and any other method is a single point on those. RPBE has no dispersion term, so can put a state that dispersion binds, as it does a large adsorbed molecule, far too high. This sort missed our check against the temperatures at which chlorosilanes and TiCl₄ begin to etch fluoride powders, which tests only an order. Over 17 cases, the energy of an atom's whole removal from one flat face in r²SCAN+rVV10 put 28 of 38 like pairs (74%) in the measured order, where the mark was 75% and chance gives 50%. Those cases rest on seven slabs, and no other ligand or sort of surface was tested. With two or more ligands on the atom, one search alone can miss a far lower form. "], "members": [{"member": "1", "note": "[surface] + Hacnac → [La with 1 acnac] + HCl. acnac is 4-iminopent-2-en-2-olate.", "r²SCAN+rVV10": 0.02, "HSE06-D3(BJ)": 0.03, "rev-vdW-DF2": 0.04, "RPBE": 0.67, "ωB97M-V": -0.11}, {"member": "2", "note": "[La with 1 acnac] + Hacnac → [La with 2 acnac] + HCl. acnac is 4-iminopent-2-en-2-olate.", "r²SCAN+rVV10": 0.04, "HSE06-D3(BJ)": 0.04, "rev-vdW-DF2": 0.06, "RPBE": 0.79, "ωB97M-V": -0.09}, {"member": "3", "note": "[La with 2 acnac] + Hacnac → [La with 3 acnac] + HCl. acnac is 4-iminopent-2-en-2-olate. By a learned potential, the surface with 3 acnac on its La atom and 3 Cl fewer is metastable by about 0.5 eV.", "r²SCAN+rVV10": 0.69, "HSE06-D3(BJ)": 0.79, "rev-vdW-DF2": 0.67, "RPBE": 1.22, "ωB97M-V": 0.69}], "agreement": {"margin": 0.03, "all methods but RPBE": {"on_each_member's_sign": {"agree": 1, "disagree": 2}, "on_each_pair's_order": {"agree": 2, "disagree": 0, "too_close_to_tell": 1}}, "all methods": {"on_each_member's_sign": {"agree": 1, "disagree": 2}, "on_each_pair's_order": {"agree": 2, "disagree": 0, "too_close_to_tell": 1}}, "HSE06-D3(BJ) against r²SCAN+rVV10": {"on_each_member's_sign": {"agree": 2, "disagree": 0, "too_close_to_tell": 1}, "on_each_pair's_order": {"agree": 2, "disagree": 0, "too_close_to_tell": 1}, "mean_difference": 0.0367, "mean_absolute_difference_as_percent_of_the_mean_size": 14.7, "mean_absolute_difference_in_changes_between_members_as_percent_of_their_mean_size": 14.9}, "rev-vdW-DF2 against r²SCAN+rVV10": {"on_each_member's_sign": {"agree": 2, "disagree": 0, "too_close_to_tell": 1}, "on_each_pair's_order": {"agree": 2, "disagree": 0, "too_close_to_tell": 1}, "mean_difference": 0.00667, "mean_absolute_difference_as_percent_of_the_mean_size": 8.0, "mean_absolute_difference_in_changes_between_members_as_percent_of_their_mean_size": 6.0}, "ωB97M-V against r²SCAN+rVV10": {"on_each_member's_sign": {"agree": 1, "disagree": 1, "too_close_to_tell": 1}, "on_each_pair's_order": {"agree": 2, "disagree": 0, "too_close_to_tell": 1}, "mean_difference": -0.0867, "mean_absolute_difference_as_percent_of_the_mean_size": 34.7, "mean_absolute_difference_in_changes_between_members_as_percent_of_their_mean_size": 19.4}, "RPBE against r²SCAN+rVV10": {"on_each_member's_sign": {"agree": 2, "disagree": 0, "too_close_to_tell": 1}, "on_each_pair's_order": {"agree": 2, "disagree": 0, "too_close_to_tell": 1}, "mean_difference": 0.643, "mean_absolute_difference_as_percent_of_the_mean_size": 257.3, "mean_absolute_difference_in_changes_between_members_as_percent_of_their_mean_size": 32.8}}}, {"quantity": "the energy for the atom to leave with its ligands, in eV", "methods_and_checks": ["A model of a step in thermal atomic layer etching. Materials and reagents are varied systematically, so this pair needn't be a known or workable etch. Each value is the energy of its equation's right side less the left, so a large positive one is a very unfavourable step. What isn't in square brackets is a gas. Each gas is the one written molecule, though some would condense or form dimers, as those of Al and Ga do strongly. Plane-wave PAW DFT, with no zero-point terms. Learned potentials proposed the structures, r²SCAN+rVV10 converged them, and any other method is a single point on those. RPBE has no dispersion term, so can put a state that dispersion binds, as it does a large adsorbed molecule, far too high. This sort missed our check against the temperatures at which chlorosilanes and TiCl₄ begin to etch fluoride powders, which tests only an order. Over 17 cases, the energy of an atom's whole removal from one flat face in r²SCAN+rVV10 put 28 of 38 like pairs (74%) in the measured order, where the mark was 75% and chance gives 50%. Those cases rest on seven slabs, and no other ligand or sort of surface was tested. With two or more ligands on the atom, one search alone can miss a far lower form. "], "members": [{"member": "1", "note": "[La with 1 acnac] → [vacancy] + LaCl₂(acnac).", "r²SCAN+rVV10": 4.67, "HSE06-D3(BJ)": 4.81, "rev-vdW-DF2": 4.22, "RPBE": 1.46, "ωB97M-V": 5.2}, {"member": "2", "note": "[La with 2 acnac] → [vacancy] + LaCl(acnac)₂.", "r²SCAN+rVV10": 4.8, "HSE06-D3(BJ)": 4.94, "rev-vdW-DF2": 4.31, "RPBE": 0.98, "ωB97M-V": 5.38}, {"member": "3", "note": "[La with 3 acnac] → [vacancy] + La(acnac)₃. By a learned potential, the surface with 3 acnac on its La atom and 3 Cl fewer is metastable by about 0.5 eV.", "r²SCAN+rVV10": 4.54, "HSE06-D3(BJ)": 4.62, "rev-vdW-DF2": 4.07, "RPBE": 0.41, "ωB97M-V": 5.04}], "agreement": {"margin": 0.03, "all methods but RPBE": {"on_each_member's_sign": {"agree": 3, "disagree": 0}, "on_each_pair's_order": {"agree": 3, "disagree": 0}}, "all methods": {"on_each_member's_sign": {"agree": 3, "disagree": 0}, "on_each_pair's_order": {"agree": 2, "disagree": 1}}, "HSE06-D3(BJ) against r²SCAN+rVV10": {"on_each_member's_sign": {"agree": 3, "disagree": 0}, "on_each_pair's_order": {"agree": 3, "disagree": 0}, "mean_difference": 0.12, "mean_absolute_difference_as_percent_of_the_mean_size": 2.6, "mean_absolute_difference_in_changes_between_members_as_percent_of_their_mean_size": 23.1}, "rev-vdW-DF2 against r²SCAN+rVV10": {"on_each_member's_sign": {"agree": 3, "disagree": 0}, "on_each_pair's_order": {"agree": 3, "disagree": 0}, "mean_difference": -0.47, "mean_absolute_difference_as_percent_of_the_mean_size": 10.1, "mean_absolute_difference_in_changes_between_members_as_percent_of_their_mean_size": 15.4}, "ωB97M-V against r²SCAN+rVV10": {"on_each_member's_sign": {"agree": 3, "disagree": 0}, "on_each_pair's_order": {"agree": 3, "disagree": 0}, "mean_difference": 0.537, "mean_absolute_difference_as_percent_of_the_mean_size": 11.5, "mean_absolute_difference_in_changes_between_members_as_percent_of_their_mean_size": 30.8}, "RPBE against r²SCAN+rVV10": {"on_each_member's_sign": {"agree": 3, "disagree": 0}, "on_each_pair's_order": {"agree": 2, "disagree": 1}, "mean_difference": -3.72, "mean_absolute_difference_as_percent_of_the_mean_size": 79.7, "mean_absolute_difference_in_changes_between_members_as_percent_of_their_mean_size": 353.8}}}, {"quantity": "the energy of the whole removal from this site, in eV", "methods_and_checks": ["A model of a step in thermal atomic layer etching. Materials and reagents are varied systematically, so this pair needn't be a known or workable etch. Each value is the energy of its equation's right side less the left, so a large positive one is a very unfavourable step. What isn't in square brackets is a gas. Each gas is the one written molecule, though some would condense or form dimers, as those of Al and Ga do strongly. Plane-wave PAW DFT, with no zero-point terms. Learned potentials proposed the structures, r²SCAN+rVV10 converged them, and any other method is a single point on those. RPBE has no dispersion term, so can put a state that dispersion binds, as it does a large adsorbed molecule, far too high. This sort missed our check against the temperatures at which chlorosilanes and TiCl₄ begin to etch fluoride powders, which tests only an order. Over 17 cases, the energy of an atom's whole removal from one flat face in r²SCAN+rVV10 put 28 of 38 like pairs (74%) in the measured order, where the mark was 75% and chance gives 50%. Those cases rest on seven slabs, and no other ligand or sort of surface was tested. With two or more ligands on the atom, one search alone can miss a far lower form. "], "members": [{"member": "1", "note": "[surface] + Hacnac → [vacancy] + LaCl₂(acnac) + HCl.", "r²SCAN+rVV10": 4.69, "HSE06-D3(BJ)": 4.84, "rev-vdW-DF2": 4.26, "RPBE": 2.12, "ωB97M-V": 5.09}, {"member": "2", "note": "[surface] + 2 Hacnac → [vacancy] + LaCl(acnac)₂ + 2 HCl.", "r²SCAN+rVV10": 4.86, "HSE06-D3(BJ)": 5.01, "rev-vdW-DF2": 4.42, "RPBE": 2.44, "ωB97M-V": 5.17}, {"member": "3", "note": "[surface] + 3 Hacnac → [vacancy] + La(acnac)₃ + 3 HCl.", "r²SCAN+rVV10": 5.29, "HSE06-D3(BJ)": 5.47, "rev-vdW-DF2": 4.84, "RPBE": 3.09, "ωB97M-V": 5.53}], "agreement": {"margin": 0.03, "all methods but RPBE": {"on_each_member's_sign": {"agree": 3, "disagree": 0}, "on_each_pair's_order": {"agree": 3, "disagree": 0}}, "all methods": {"on_each_member's_sign": {"agree": 3, "disagree": 0}, "on_each_pair's_order": {"agree": 3, "disagree": 0}}, "HSE06-D3(BJ) against r²SCAN+rVV10": {"on_each_member's_sign": {"agree": 3, "disagree": 0}, "on_each_pair's_order": {"agree": 3, "disagree": 0}, "mean_difference": 0.16, "mean_absolute_difference_as_percent_of_the_mean_size": 3.2, "mean_absolute_difference_in_changes_between_members_as_percent_of_their_mean_size": 5.0}, "rev-vdW-DF2 against r²SCAN+rVV10": {"on_each_member's_sign": {"agree": 3, "disagree": 0}, "on_each_pair's_order": {"agree": 3, "disagree": 0}, "mean_difference": -0.44, "mean_absolute_difference_as_percent_of_the_mean_size": 8.9, "mean_absolute_difference_in_changes_between_members_as_percent_of_their_mean_size": 3.3}, "ωB97M-V against r²SCAN+rVV10": {"on_each_member's_sign": {"agree": 3, "disagree": 0}, "on_each_pair's_order": {"agree": 3, "disagree": 0}, "mean_difference": 0.317, "mean_absolute_difference_as_percent_of_the_mean_size": 6.4, "mean_absolute_difference_in_changes_between_members_as_percent_of_their_mean_size": 26.7}, "RPBE against r²SCAN+rVV10": {"on_each_member's_sign": {"agree": 3, "disagree": 0}, "on_each_pair's_order": {"agree": 3, "disagree": 0}, "mean_difference": -2.4, "mean_absolute_difference_as_percent_of_the_mean_size": 48.5, "mean_absolute_difference_in_changes_between_members_as_percent_of_their_mean_size": 61.7}}}, {"quantity": "the energy of the whole removal from the bulk crystal, in eV", "methods_and_checks": ["A model of a step in thermal atomic layer etching. Materials and reagents are varied systematically, so this pair needn't be a known or workable etch. Each value is the energy of its equation's right side less the left, so a large positive one is a very unfavourable step. What isn't in square brackets is a gas. Each gas is the one written molecule, though some would condense or form dimers, as those of Al and Ga do strongly. Plane-wave PAW DFT, with no zero-point terms. Learned potentials proposed the structures, r²SCAN+rVV10 converged them, and any other method is a single point on those. RPBE has no dispersion term, so can put a state that dispersion binds, as it does a large adsorbed molecule, far too high. This sort missed our check against the temperatures at which chlorosilanes and TiCl₄ begin to etch fluoride powders, which tests only an order. Over 17 cases, the energy of an atom's whole removal from one flat face in r²SCAN+rVV10 put 28 of 38 like pairs (74%) in the measured order, where the mark was 75% and chance gives 50%. Those cases rest on seven slabs, and no other ligand or sort of surface was tested. With two or more ligands on the atom, one search alone can miss a far lower form. "], "members": [{"member": "1", "note": "[La's share of the crystal] + Hacnac → LaCl₂(acnac) + HCl.", "r²SCAN+rVV10": 3.25, "HSE06-D3(BJ)": 3.39, "rev-vdW-DF2": 2.94, "RPBE": 1.41, "ωB97M-V": 3.45}, {"member": "2", "note": "[La's share of the crystal] + 2 Hacnac → LaCl(acnac)₂ + 2 HCl.", "r²SCAN+rVV10": 3.42, "HSE06-D3(BJ)": 3.56, "rev-vdW-DF2": 3.1, "RPBE": 1.73, "ωB97M-V": 3.53}, {"member": "3", "note": "[La's share of the crystal] + 3 Hacnac → La(acnac)₃ + 3 HCl.", "r²SCAN+rVV10": 3.85, "HSE06-D3(BJ)": 4.02, "rev-vdW-DF2": 3.52, "RPBE": 2.37, "ωB97M-V": 3.89}], "agreement": {"margin": 0.03, "all methods but RPBE": {"on_each_member's_sign": {"agree": 3, "disagree": 0}, "on_each_pair's_order": {"agree": 3, "disagree": 0}}, "all methods": {"on_each_member's_sign": {"agree": 3, "disagree": 0}, "on_each_pair's_order": {"agree": 3, "disagree": 0}}, "HSE06-D3(BJ) against r²SCAN+rVV10": {"on_each_member's_sign": {"agree": 3, "disagree": 0}, "on_each_pair's_order": {"agree": 3, "disagree": 0}, "mean_difference": 0.15, "mean_absolute_difference_as_percent_of_the_mean_size": 4.3, "mean_absolute_difference_in_changes_between_members_as_percent_of_their_mean_size": 5.0}, "rev-vdW-DF2 against r²SCAN+rVV10": {"on_each_member's_sign": {"agree": 3, "disagree": 0}, "on_each_pair's_order": {"agree": 3, "disagree": 0}, "mean_difference": -0.32, "mean_absolute_difference_as_percent_of_the_mean_size": 9.1, "mean_absolute_difference_in_changes_between_members_as_percent_of_their_mean_size": 3.3}, "ωB97M-V against r²SCAN+rVV10": {"on_each_member's_sign": {"agree": 3, "disagree": 0}, "on_each_pair's_order": {"agree": 3, "disagree": 0}, "mean_difference": 0.117, "mean_absolute_difference_as_percent_of_the_mean_size": 3.3, "mean_absolute_difference_in_changes_between_members_as_percent_of_their_mean_size": 26.7}, "RPBE against r²SCAN+rVV10": {"on_each_member's_sign": {"agree": 3, "disagree": 0}, "on_each_pair's_order": {"agree": 3, "disagree": 0}, "mean_difference": -1.67, "mean_absolute_difference_as_percent_of_the_mean_size": 47.6, "mean_absolute_difference_in_changes_between_members_as_percent_of_their_mean_size": 60.0}}}]}